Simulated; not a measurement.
{"formula": "Mg6Zn2In", "space_group": "Immm", "property": "orbital make-up of the electronic states", "method": {"name": "r²SCAN, with Löwdin's projections of the states", "program": "our DFT code", "known_error": "In our tests on 61 crystals, our DFT code and VASP agreed within 0.05 eV on a centre and 1 point on a share nine times in ten, but another choice of orbitals often changes a share by 10 to 60% of itself, and typically moves a centre by 0.1 eV, or by 0.3 for an early metal's d and 0.7 for a metal's p."}, "notes": ["Our DFT code projects the states on free atoms' orbitals, made orthogonal by Löwdin's method, and our own script averages over energy, so counts and shares are approximate.", "A shell's centre is the mean energy of the middle 80% of its filled states, over all its element's atoms, and its marks are the means around their 10% and 90% points. Its count includes its share of the bonds, so a formally empty shell has one too.", "In our tests against measurement (in arXiv:1505.05245 and arXiv:2007.11150), r²SCAN put the d states of Zn and Cd 1.6 to 3.2 eV too high.", "Energies are from the Fermi level, and states are counted down to −17 eV. A shell may have gaps between its marks, so its centre is a mean and needn't be a level. Weight in a distant band can pull a mark far out, and the centre too.", "Densities of states are of both spins, and are converged to about 5%, except beside narrow peaks and in dips. Those at the Fermi level are averaged over about 0.1 eV, so beside a steep edge they take in its tail.", "These states are calculated without spin–orbit coupling, which would split In 5p."], "caution": "Some of these results are doubtful; see the notes after them.", "values": {"filled_shells": {"Zn 3d": {"electrons_per_atom": 10.0, "centre_eV": -7.77, "lower_mark_eV": -8.1, "upper_mark_eV": -7.6}, "In 5s": {"electrons_per_atom": 1.7, "centre_eV": -5.9, "lower_mark_eV": -8.0, "upper_mark_eV": -2.2}, "In 5p": {"electrons_per_atom": 3.8, "centre_eV": -2.72, "lower_mark_eV": -5.3, "upper_mark_eV": -0.7}}, "states_at_the_fermi_level_per_eV_per_atom": 0.34, "mean_states_per_eV_per_atom_in_ranges_from_the_fermi_level": {"−1.5 to 0 eV": 0.34, "−0.3 to 0 eV": 0.32, "0 to 0.3 eV": 0.35, "0 to 1.5 eV": 0.37}, "shares_at_the_fermi_level_percent": {"In 5p": 14, "In 5s": 2, "the rest": 84}, "states_at_the_fermi_level_per_eV_per_atom_of_its_element": {"Zn 3d": 0.006, "In 5s": 0.062, "In 5p": 0.42}}, "structure": {"cell": {"a": 8.555, "b": 8.979, "c": 9.754}, "sites": [["Mg", "8l", 0, 0.2081, 0.1744], ["Mg", "8m", 0.2954, 0, 0.2508], ["Mg", "8n", 0.3098, 0.2825, 0], ["Zn", "4e", 0.1527, 0, 0], ["Zn", "4i", 0, 0, 0.3737], ["In", "2b", 0, 0.5, 0.5], ["In", "2d", 0.5, 0, 0.5]], "relaxed_in": "r²SCAN", "starting_structure": "a calculated one from the Alexandria database"}, "ground_state": {"method": "r²SCAN", "program": "our DFT code", "energy_above_hull_meV_per_atom": 30, "magnetic_order": "none"}, "notes_on_the_results": {"notes": ["Within 1.5 eV of the Fermi level the density of states, per eV and atom and averaged over about 0.1 eV, is highest (0.43) at +0.60 eV. Within 1.5 eV of the Fermi level it is lowest (0.30) at −0.55 eV.", "The rest of the states lies in shells that aren't named, such as most elements' outer s, or in no orbital, as between the atoms. At the Fermi level it is so large that the named shells are a poor description. Most metals' empty p shells aren't projected on, so their neighbours' counts and shares take in part of that weight."]}, "run_times": {"this_property": ["Our DFT code, r²SCAN single point with density of states (18 atoms, 6×6×6 k-mesh, 11×11×11 k-mesh for the density of states): 64 s on 16 vCPUs (AMD EPYC)."]}}